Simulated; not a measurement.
{"formula": "RbBiNb2O7", "space_group": "Pmc2_1", "property": "relaxed structure and formation energy", "method": {"name": "r²SCAN", "program": "dft", "known_error": "On oxides and halides in our tests, it missed measured formation enthalpies by 0.07 eV per atom and volumes by 1% on average. Its competing phases and elements may have used any of our builds. Put on one zero, their energies agreed within 0.13 meV per atom in nine of ten, but about one magnetic run in fifty ended in another state."}, "notes": ["A learned potential took the relaxation's first steps, and DFT finished it. No distortion of lower symmetry was looked for, except any that an order of spins or orbitals brings, so the crystal may be unstable against one.", "The values with spin–orbit coupling rest on a further run, with no atom moved. All the others leave it out. In our tests on four compounds of Pb, formation energies lay 0.12 eV per atom below measured enthalpies on average without the coupling, and 0.03 below with it.", "The hull is built from a list of measured and predicted phases of these elements, in the same method. Most of those were relaxed by a learned potential and then loosely by DFT, which in a few left the potential's cell as it was.", "In our tests the cohesive energies of 22 transition metals missed by 0.4 eV per atom on average, and a compound carries its elements' errors in proportion.", "Without spin–orbit coupling, which lowers free atoms of Tl, Pb, Bi and Po, the cohesive energy is too high.", "A label such as O1 counts that element's sites, in the structure's order.", "The formation energy is relative to bcc Rb, rhombohedral Bi, bcc Nb and O₂ molecules.", "Our list of phases has no other structure of this formula, so none was compared."], "structure": {"cell": {"a": 11.365, "b": 5.372, "c": 5.448}, "sites": [["Rb", "2a", 0, 0.2464, 0], ["Bi", "2b", 0.5, 0.2259, 0.0544], ["Nb", "4c", 0.2872, 0.2539, 0.49], ["O", "2b", 0.5, 0.1758, 0.4536], ["O", "4c", 0.1326, 0.2768, 0.4956], ["O", "4c", 0.3119, 0.0592, 0.1679], ["O", "4c", 0.3372, 0.4618, 0.7648]], "relaxed_in": "r²SCAN", "before_relaxation": {"source": "a guess, made by putting other elements into another crystal's structure, and relaxing or resizing it with learned potentials", "space_group": "Pmc2_1", "cell": {"a": 11.376, "b": 5.363, "c": 5.45}, "sites": [["Rb", "2a", 0, 0.2464, 0], ["Bi", "2b", 0.5, 0.2277, 0.0538], ["Nb", "4c", 0.2865, 0.2535, 0.4895], ["O", "2b", 0.5, 0.1759, 0.4519], ["O", "4c", 0.1319, 0.2753, 0.4943], ["O", "4c", 0.3119, 0.0598, 0.1662], ["O", "4c", 0.3364, 0.4615, 0.7639]]}}, "values": {"formation_energy_eV_per_atom": -2.496, "energy_above_hull_meV_per_atom": 0, "cohesive_energy_eV_per_atom": 5.75, "band_gap_eV": 3.05, "gap_is_direct": false, "least_direct_gap_eV": 3.19, "density_g_per_cm3": 5.91, "volume_Å3_per_atom": 15.12, "magnetic_order": "none", "formation_energy_with_spin_orbit_eV_per_atom": -2.453, "band_gap_with_spin_orbit_eV": 3.04, "least_direct_gap_with_spin_orbit_eV": 3.18, "dimensions_of_bonding": 3, "is_polar": true, "nearest_neighbours_Å": {"Nb–O": 1.76, "Bi–O": 2.19, "Rb–O": 2.97}, "neighbours": {"Rb": "8 O at 2.97 to 3.19 Å [distorted RbO₈ cube; 2 more O at 3.80 Å]", "Bi": "8 O (4 at 2.19 to 2.40 and 4 at 2.74 to 2.75 Å) [2 more O at 3.26 to 3.28 Å]", "Nb": "6 O (5 at 1.76 to 2.06 and 1 at 2.46 Å) [NbO₆ octahedron, uneven bonds, angles 73 to 104°]", "O1": "2 Bi at 2.19 and 2.23 Å (111° apart) and 2 Nb at 2.46 Å", "O2": "1 Nb at 1.76 Å and 4 Rb at 2.97 to 3.19 Å", "O3": "2 Nb at 1.96 and 2.06 Å (147° apart) and 1 Bi at 2.40 Å", "O4": "2 Nb at 1.95 and 2.04 Å (144° apart) and 2 Bi at 2.74 and 2.75 Å"}, "shortest_distances_of_other_pairs_Å": {"Bi–Nb": 3.39, "Bi–Bi": 3.65, "Nb–Nb": 3.8, "Rb–Rb": 3.8}, "lowest_mixture_of_other_formulas": [{"formula": "BiNbO4", "space_group": "Pnna", "share_of_atoms": 0.545, "formation_energy_eV_per_atom": -2.304, "structure_is_from": "the Materials Project"}, {"formula": "RbNbO3", "space_group": "P-1", "share_of_atoms": 0.455, "formation_energy_eV_per_atom": -2.728, "structure_is_from": "the Materials Project"}], "energy_above_that_mixture_meV_per_atom": 0}, "notes_on_the_results": {"notes": ["Through its 8 O, Bi shares faces with 2 Nb, edges with 2 Bi and 4 Nb, and corners with 2 Bi and 2 Nb. Through its 6 O, Nb shares a face with 1 Bi, edges with 2 Bi, and corners with 1 Bi and 5 Nb (Nb–O–Nb 144 to 158°). That count leaves out Rb.", "The relaxed crystal is itself among the listed phases, one built by analogy with a form of CsBiNb₂O₇.", "No moments survive from a start with parallel spins.", "The band gap is indirect, from a point near k = (0.5, 0.5, 0.2) to Γ. The least direct gap lies at Γ. Here k is in the reciprocal axes of the conventional cell.", "Without spin–orbit coupling, a wide gap in r²SCAN of an oxide of Bi is typically within about 10% of the measured edge of absorption."]}, "run_times": {"relaxation_and_ground_state": ["The learned potential PET-MAD, first guess at the structure, which DFT may not use (22 atoms): 14 s on 4 vCPUs (AMD EPYC).", "r²SCAN single point, 2 runs (22 atoms): 19 s (18 k-points) and 42 s (36 k-points, spin-polarised) on 4 vCPUs (Intel Xeon).", "r²SCAN single point (22 atoms, 144 k-points): 23 s on 16 vCPUs (Intel Xeon).", "r²SCAN relaxation (22 atoms, 36 k-points, 6 steps): 22 s on 16 vCPUs (Intel Xeon).", "r²SCAN single point with band energies (22 atoms, 36 k-points, bands at 71 k-points): 31 s on 16 vCPUs (Intel Xeon).", "r²SCAN single point with band energies, 2 runs (22 atoms, 36 k-points): 28 s (bands at 19 k-points) and 31 s (bands at 23 k-points) on 4 vCPUs (Intel Xeon).", "r²SCAN+SOC single point with band energies (22 atoms, 18 k-points, bands at 14 k-points): 27 s on 16 vCPUs (Intel Xeon).", "Together these used 36 vCPU-minutes."]}}